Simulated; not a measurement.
{"formula": "PdTiO4", "space_group": "Cmmm", "property": "plasma frequency and Fermi velocity", "method": {"name": "r²SCAN", "program": "The DFT code and BoltzTraP2 26.3.1", "known_error": "In our tests on 28 metals, its plasma frequencies missed the measured ones by 13% in the median and were mostly too high, most of all in the magnets Fe and FeSn, at 1.7 and 2.6 times the measured."}, "caution": "Some of these results are doubtful; see the notes after them.", "values": {"plasma_frequency_eV": null, "rms_fermi_velocity_1e5_m_per_s": null, "resistivity_times_mean_free_path_1e-16_ohm_m2": null}, "structure": {"cell": {"a": 6.418, "b": 6.478, "c": 3.035}, "sites": [["Pd", "2a", 0, 0, 0], ["Ti", "2c", 0.5, 0, 0.5], ["O", "4g", 0.3089, 0, 0], ["O", "4j", 0, 0.1965, 0.5]], "relaxed_in": "r²SCAN", "starting_structure": "a calculated one from the Open Quantum Materials Database"}, "ground_state": {"method": "r²SCAN", "program": "dft", "energy_above_hull_meV_per_atom": 26, "magnetic_order": "none"}, "notes_on_the_results": {"notes": ["BoltzTraP2 interpolated the bands from 1221 irreducible k-points. The sums over the Fermi surface are at 300 K, without spin–orbit coupling. The plasma frequency is Drude's, unscreened. All electrons are taken to have one mean free path λ, which isn't calculated. Correlations that make electrons heavier are left out. The figures below failed a check, so they are only a guide, and aren't given as values.", "The plasma frequency is 0.44 eV along a, 0.23 along b and 0.17 along c, with a root mean square of 0.30. The root-mean-square velocity is 1.70 × 10⁵ m/s. On their own k-mesh, these sums have 0.013 states per eV and atom at the Fermi level.", "The resistivity times λ is 641 × 10⁻¹⁶ Ω m² along a, 1400 along b and 2100 along c, with a harmonic mean of 1100. A product of over 999 isn't given as a value, since it is only rough, and the k-mesh's noise can make it far too low.", "With under 0.02 states per eV and atom at the Fermi level the sums are unsure, since the k-meshes may miss or misjudge such small pockets of carriers. The valence and conduction bands overlap by next to nothing, if at all, so the number of carriers depends strongly on the temperature.", "A plasma frequency under 0.2 eV may be mostly the k-mesh's noise.", "The remaining notes are on the crystal's structure and ground state.", "The ground state's bands, in r²SCAN, touch or overlap only slightly, and that functional can close a real gap."]}, "run_times": {"this_property": ["r²SCAN single point with band energies, 4 runs (6 atoms, 700 k-points): from 11 s (bands at 186 k-points) to 14 s (bands at 320 k-points) on 4 vCPUs (AMD EPYC), summing to 50 s.", "r²SCAN single point with band energies (6 atoms, 700 k-points, bands at 1,221 k-points): 8 s on 16 vCPUs (AMD EPYC).", "BoltzTraP2, band interpolation and Boltzmann transport, 3 runs (6 atoms, 2 bands): from 3 s (186 irreducible k-points) to 7 s (1,221 irreducible k-points) on 4 vCPUs (AMD EPYC), summing to 14 s.", "Together these used 6.4 vCPU-minutes."]}}